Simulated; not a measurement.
{"series": "Wet etching of ScF₂(H₂O)–NHSc(OH)₂(H₂O), with 3 further water molecules", "what_changes": "the etchant", "about": "These values are gathered from the members' own records, and the series may have further members that aren't given here. A pair of members is compared in the methods that have both. The methods disagree on it if two put it in opposite orders, each by more than any stated margin, and it's otherwise too close to tell if one is within that margin. Signs are counted likewise. A percentage is null where the mean size is within the margin. Agreement between methods doesn't show that they're right.", "quantities": [{"quantity": "the free-energy barrier at 25 °C, in kJ/mol, as the largest rise from the separate reactants, their complex or an intermediate", "methods_and_checks": ["Each cluster is a free molecule, whose name gives the bond that breaks after a dash, or as atoms 1 and 2 of its SMILES, and one step's rate isn't a film's etch rate. The functionals' values are def2-TZVPD single points by PySCF 2.15.1, in SMD water unless another continuum is named, on B3LYP-D4's structures, which a learned potential proposed, and with B3LYP-D4's vibrations. Any CCSD(T) is Psi4 1.11's DLPNO, with MP2's correction to the basis limit and ωB97M-V's solvation. The separate reactants are the cluster alone, and the etchant with its waters, each at 1 mol/L but for water, which is pure. Every method's barrier is along the path whose top is the lowest found by ωB97M-V, though it may start from a minimum beside that path, and every method's highest free energy is on that same path, which needn't be the lowest by the other methods. These calculations missed their check against measurements. ωB97M-V's barriers are 13 kJ/mol (17%) off on average for molecules in water, and order 49 of 53 clearly different pairs rightly, but its differences are about as far off as the measured ones are large. Against films' etch rates it's 27 kJ/mol (30%) off for Si, Ge and their compounds, and 44 (54%) too low for metals' oxides. It orders only 24 of 35 clear pairs of films rightly, and wrongly makes nitride faster than silica in dilute HF, and Ge slower than Si in H₂O₂.", "A metal starts with at most four neighbours here, fewer than it has in many solids, and so may react far more easily than its film. Its levels include its uptake of water, which is taken to be fast, so they aren't like for like with a nonmetal's. It can take up only the case's own few waters, which it shares with any second metal, so it may still have too few.", {"for": ["OH⁻", "H₃O⁺ (hydrolysis)"], "about": "Water's own path also runs in such a bath, so a barrier above water's doesn't mean that this etchant slows the step."}, {"for": ["HF with H₃O⁺", "HCl"], "about": "The etchant's parts start together, and the cost of bringing them together from a dilute bath is left out."}], "members": [{"member": "water", "note": "Hydrolysis. The cluster's form has NH₂(Sc)(Sc) and OH(Sc) in place of the named form's NH(Sc)(Sc) and OH₂(Sc), since none was found that is clearly lower by ωB97M-V.", "ωB97M-V": 45.1, "PBE0-D3(BJ)": 46.8, "r²SCAN-D4": 41.5, "LC-ωPBE-D3(BJ)": 45.6, "ωB97M-V in C-PCM": 41.0}, {"member": "OH⁻", "note": "Hydrolysis. The cluster's form has NH₂(Sc)(Sc) and OH(Sc) in place of the named form's NH(Sc)(Sc) and OH₂(Sc), since none was found that is clearly lower by ωB97M-V.", "ωB97M-V": 45.1, "PBE0-D3(BJ)": 49.4, "r²SCAN-D4": 43.4, "LC-ωPBE-D3(BJ)": 46.6, "ωB97M-V in C-PCM": 49.1}, {"member": "H₃O⁺ (hydrolysis)", "note": "Hydrolysis. The cluster's form has NH₂(Sc)(Sc) and OH(Sc) in place of the named form's NH(Sc)(Sc) and OH₂(Sc), since none was found that is clearly lower by ωB97M-V.", "ωB97M-V": 60.5, "PBE0-D3(BJ)": 49.7, "r²SCAN-D4": 46.9, "LC-ωPBE-D3(BJ)": 56.7, "ωB97M-V in C-PCM": 62.9}, {"member": "HF", "note": "Binding first. The cluster's form has NH₂(Sc)(Sc) and OH(Sc) in place of the named form's NH(Sc)(Sc) and OH₂(Sc), since none was found that is clearly lower by ωB97M-V.", "ωB97M-V": 54.5, "PBE0-D3(BJ)": 44.0, "r²SCAN-D4": 41.9, "LC-ωPBE-D3(BJ)": 49.9, "ωB97M-V in C-PCM": 57.8}, {"member": "F⁻", "note": "Binding first. The cluster's form has NH₂(Sc)(Sc) and OH(Sc) in place of the named form's NH(Sc)(Sc) and OH₂(Sc), since none was found that is clearly lower by ωB97M-V.", "ωB97M-V": 47.2, "PBE0-D3(BJ)": 52.0, "r²SCAN-D4": 45.8, "LC-ωPBE-D3(BJ)": 50.3, "ωB97M-V in C-PCM": 51.8}, {"member": "HF₂⁻", "note": "Binding first. The cluster's form has NH₂(Sc)(Sc) and OH(Sc) in place of the named form's NH(Sc)(Sc) and OH₂(Sc), since none was found that is clearly lower by ωB97M-V.", "ωB97M-V": 47.4, "PBE0-D3(BJ)": 35.7, "r²SCAN-D4": 33.2, "LC-ωPBE-D3(BJ)": 43.6, "ωB97M-V in C-PCM": 49.7}, {"member": "HF with H₃O⁺", "note": "Binding first. Its zero leaves out the coming together of HF and H₃O⁺ from a dilute bath, whose free energy is +21 kJ/mol by ωB97M-V at 1 mol/L, from three waters round each. The cluster's form has NH₂(Sc)(Sc) and OH(Sc) in place of the named form's NH(Sc)(Sc) and OH₂(Sc), since none was found that is clearly lower by ωB97M-V.", "ωB97M-V": 59.0, "PBE0-D3(BJ)": 48.7, "r²SCAN-D4": 50.5, "LC-ωPBE-D3(BJ)": 54.3, "ωB97M-V in C-PCM": 58.6}, {"member": "H₃PO₄", "note": "Binding first. The cluster's form has NH₂(Sc)(Sc) and OH(Sc) in place of the named form's NH(Sc)(Sc) and OH₂(Sc), since none was found that is clearly lower by ωB97M-V.", "ωB97M-V": 61.0, "PBE0-D3(BJ)": 56.0, "r²SCAN-D4": 53.2, "LC-ωPBE-D3(BJ)": 60.1, "ωB97M-V in C-PCM": 66.4}, {"member": "HCl", "note": "Binding first. Its zero leaves out the coming together of Cl⁻ and H₃O⁺ from a dilute bath, whose free energy is +22 kJ/mol by ωB97M-V at 1 mol/L, from three waters round each. The cluster's form has NH₂(Sc)(Sc) and OH(Sc) in place of the named form's NH(Sc)(Sc) and OH₂(Sc), since none was found that is clearly lower by ωB97M-V.", "ωB97M-V": 59.5, "PBE0-D3(BJ)": 50.1, "r²SCAN-D4": 46.7, "LC-ωPBE-D3(BJ)": 55.8, "ωB97M-V in C-PCM": 62.4}, {"member": "H₂O₂, keeping its O–O bond", "note": "Binding first. The cluster's form has NH₂(Sc)(Sc) and OH(Sc) in place of the named form's NH(Sc)(Sc) and OH₂(Sc), since none was found that is clearly lower by ωB97M-V.", "ωB97M-V": 49.3, "PBE0-D3(BJ)": 37.0, "r²SCAN-D4": 33.7, "LC-ωPBE-D3(BJ)": 43.9, "ωB97M-V in C-PCM": 52.3}], "agreement": {"margin": 4.0, "all methods": {"on_each_member's_sign": {"agree": 10, "disagree": 0}, "on_each_pair's_order": {"agree": 15, "disagree": 5, "too_close_to_tell": 25}}, "PBE0-D3(BJ) against ωB97M-V": {"on_each_member's_sign": {"agree": 10, "disagree": 0}, "on_each_pair's_order": {"agree": 16, "disagree": 4, "too_close_to_tell": 25}, "mean_difference": -5.92, "mean_absolute_difference_as_percent_of_the_mean_size": 15.3, "mean_absolute_difference_in_changes_between_members_as_percent_of_their_mean_size": 98.1}, "r²SCAN-D4 against ωB97M-V": {"on_each_member's_sign": {"agree": 10, "disagree": 0}, "on_each_pair's_order": {"agree": 22, "disagree": 2, "too_close_to_tell": 21}, "mean_difference": -9.18, "mean_absolute_difference_as_percent_of_the_mean_size": 17.4, "mean_absolute_difference_in_changes_between_members_as_percent_of_their_mean_size": 80.7}, "LC-ωPBE-D3(BJ) against ωB97M-V": {"on_each_member's_sign": {"agree": 10, "disagree": 0}, "on_each_pair's_order": {"agree": 26, "disagree": 0, "too_close_to_tell": 19}, "mean_difference": -2.18, "mean_absolute_difference_as_percent_of_the_mean_size": 6.1, "mean_absolute_difference_in_changes_between_members_as_percent_of_their_mean_size": 43.8}, "ωB97M-V in C-PCM against ωB97M-V": {"on_each_member's_sign": {"agree": 10, "disagree": 0}, "on_each_pair's_order": {"agree": 29, "disagree": 0, "too_close_to_tell": 16}, "mean_difference": 2.34, "mean_absolute_difference_as_percent_of_the_mean_size": 6.1, "mean_absolute_difference_in_changes_between_members_as_percent_of_their_mean_size": 37.4}}}, {"quantity": "the path's highest free energy above the separate reactants at 25 °C, in kJ/mol", "methods_and_checks": ["Each cluster is a free molecule, whose name gives the bond that breaks after a dash, or as atoms 1 and 2 of its SMILES, and one step's rate isn't a film's etch rate. The functionals' values are def2-TZVPD single points by PySCF 2.15.1, in SMD water unless another continuum is named, on B3LYP-D4's structures, which a learned potential proposed, and with B3LYP-D4's vibrations. Any CCSD(T) is Psi4 1.11's DLPNO, with MP2's correction to the basis limit and ωB97M-V's solvation. The separate reactants are the cluster alone, and the etchant with its waters, each at 1 mol/L but for water, which is pure. Every method's barrier is along the path whose top is the lowest found by ωB97M-V, though it may start from a minimum beside that path, and every method's highest free energy is on that same path, which needn't be the lowest by the other methods. These calculations missed their check against measurements. ωB97M-V's barriers are 13 kJ/mol (17%) off on average for molecules in water, and order 49 of 53 clearly different pairs rightly, but its differences are about as far off as the measured ones are large. Against films' etch rates it's 27 kJ/mol (30%) off for Si, Ge and their compounds, and 44 (54%) too low for metals' oxides. It orders only 24 of 35 clear pairs of films rightly, and wrongly makes nitride faster than silica in dilute HF, and Ge slower than Si in H₂O₂.", "A metal starts with at most four neighbours here, fewer than it has in many solids, and so may react far more easily than its film. Its levels include its uptake of water, which is taken to be fast, so they aren't like for like with a nonmetal's. It can take up only the case's own few waters, which it shares with any second metal, so it may still have too few.", {"for": ["OH⁻", "H₃O⁺ (hydrolysis)"], "about": "Water's own path also runs in such a bath, so a barrier above water's doesn't mean that this etchant slows the step."}, {"for": ["HF with H₃O⁺", "HCl"], "about": "The etchant's parts start together, and the cost of bringing them together from a dilute bath is left out."}], "members": [{"member": "water", "ωB97M-V": -37.7, "PBE0-D3(BJ)": -17.7, "r²SCAN-D4": -40.5, "LC-ωPBE-D3(BJ)": -27.0, "ωB97M-V in C-PCM": -62.3}, {"member": "OH⁻", "ωB97M-V": -61.8, "PBE0-D3(BJ)": -34.4, "r²SCAN-D4": -58.8, "LC-ωPBE-D3(BJ)": -43.9, "ωB97M-V in C-PCM": -95.4}, {"member": "H₃O⁺ (hydrolysis)", "ωB97M-V": -76.4, "PBE0-D3(BJ)": -56.8, "r²SCAN-D4": -75.7, "LC-ωPBE-D3(BJ)": -65.2, "ωB97M-V in C-PCM": -104.7}, {"member": "HF", "ωB97M-V": -81.2, "PBE0-D3(BJ)": -55.1, "r²SCAN-D4": -76.6, "LC-ωPBE-D3(BJ)": -70.1, "ωB97M-V in C-PCM": -100.3}, {"member": "F⁻", "ωB97M-V": -35.4, "PBE0-D3(BJ)": -11.2, "r²SCAN-D4": -37.9, "LC-ωPBE-D3(BJ)": -16.7, "ωB97M-V in C-PCM": -70.2}, {"member": "HF₂⁻", "ωB97M-V": -54.7, "PBE0-D3(BJ)": -33.6, "r²SCAN-D4": -58.0, "LC-ωPBE-D3(BJ)": -42.7, "ωB97M-V in C-PCM": -83.5}, {"member": "HF with H₃O⁺", "ωB97M-V": -140.7, "PBE0-D3(BJ)": -110.5, "r²SCAN-D4": -125.9, "LC-ωPBE-D3(BJ)": -125.2, "ωB97M-V in C-PCM": -160.6}, {"member": "H₃PO₄", "ωB97M-V": -97.1, "PBE0-D3(BJ)": -80.3, "r²SCAN-D4": -100.0, "LC-ωPBE-D3(BJ)": -89.6, "ωB97M-V in C-PCM": -108.8}, {"member": "HCl", "ωB97M-V": -84.9, "PBE0-D3(BJ)": -58.3, "r²SCAN-D4": -76.7, "LC-ωPBE-D3(BJ)": -72.4, "ωB97M-V in C-PCM": -113.9}, {"member": "H₂O₂, keeping its O–O bond", "ωB97M-V": -45.8, "PBE0-D3(BJ)": -32.9, "r²SCAN-D4": -56.9, "LC-ωPBE-D3(BJ)": -35.5, "ωB97M-V in C-PCM": -67.1}], "agreement": {"margin": 4.0, "all methods": {"on_each_member's_sign": {"agree": 10, "disagree": 0}, "on_each_pair's_order": {"agree": 36, "disagree": 3, "too_close_to_tell": 6}}, "PBE0-D3(BJ) against ωB97M-V": {"on_each_member's_sign": {"agree": 10, "disagree": 0}, "on_each_pair's_order": {"agree": 38, "disagree": 0, "too_close_to_tell": 7}, "mean_difference": 22.5, "mean_absolute_difference_as_percent_of_the_mean_size": 31.4, "mean_absolute_difference_in_changes_between_members_as_percent_of_their_mean_size": 17.3}, "r²SCAN-D4 against ωB97M-V": {"on_each_member's_sign": {"agree": 10, "disagree": 0}, "on_each_pair's_order": {"agree": 38, "disagree": 0, "too_close_to_tell": 7}, "mean_difference": 0.87, "mean_absolute_difference_as_percent_of_the_mean_size": 7.5, "mean_absolute_difference_in_changes_between_members_as_percent_of_their_mean_size": 22.5}, "LC-ωPBE-D3(BJ) against ωB97M-V": {"on_each_member's_sign": {"agree": 10, "disagree": 0}, "on_each_pair's_order": {"agree": 42, "disagree": 0, "too_close_to_tell": 3}, "mean_difference": 12.7, "mean_absolute_difference_as_percent_of_the_mean_size": 17.8, "mean_absolute_difference_in_changes_between_members_as_percent_of_their_mean_size": 11.1}, "ωB97M-V in C-PCM against ωB97M-V": {"on_each_member's_sign": {"agree": 10, "disagree": 0}, "on_each_pair's_order": {"agree": 40, "disagree": 2, "too_close_to_tell": 3}, "mean_difference": -25.1, "mean_absolute_difference_as_percent_of_the_mean_size": 35.1, "mean_absolute_difference_in_changes_between_members_as_percent_of_their_mean_size": 23.1}}}, {"quantity": "the free energy of the whole reaction with the neutral reagent, between separate molecules with no explicit water at 25 °C, in kJ/mol", "methods_and_checks": ["Each cluster is a free molecule, whose name gives the bond that breaks after a dash, or as atoms 1 and 2 of its SMILES, and one step's rate isn't a film's etch rate. The functionals' values are def2-TZVPD single points by PySCF 2.15.1, in SMD water unless another continuum is named, on B3LYP-D4's structures, which a learned potential proposed, and with B3LYP-D4's vibrations. Any CCSD(T) is Psi4 1.11's DLPNO, with MP2's correction to the basis limit and ωB97M-V's solvation. The separate reactants are the cluster alone, and the etchant with its waters, each at 1 mol/L but for water, which is pure.", "Against eight measured equilibria, ωB97M-V's net reactions are 28 kJ/mol (109%) too favourable for the four in which HF replaces a borate's OH, and 6 (47%) off on average for the rest.", {"for": ["HF"], "about": "Against the NBS tables (Wagman et al., J. Phys. Chem. Ref. Data 11, Suppl. 2, 1982), ωB97M-V in SMD hydrates a lone HF 14 kJ/mol (43%) too weakly, and a water 4 kJ/mol (16%) too strongly, which by itself makes the side with HF too high."}], "members": [{"member": "water", "note": "The form of [OH][Sc]([OH])(<-[OH2])[NH][Sc](<-[OH2])([F])[F] that is used has NH₂(Sc)(Sc) and OH(Sc) in place of the named form's NH(Sc)(Sc) and OH₂(Sc), since none was found that is clearly lower by ωB97M-V. The form of [NH2][Sc]([OH])([OH])<-[OH2] that is used has NH₃(Sc) and OH(Sc) in place of the named form's NH₂(Sc) and OH₂(Sc), since none was found that is clearly lower by ωB97M-V.", "ωB97M-V": -51.0, "PBE0-D3(BJ)": -43.7, "r²SCAN-D4": -49.2, "LC-ωPBE-D3(BJ)": -48.1, "CCSD(T)": -48.8, "ωB97M-V in C-PCM": -48.9}, {"member": "HF", "note": "The form of [OH][Sc]([OH])(<-[OH2])[NH][Sc](<-[OH2])([F])[F] that is used has NH₂(Sc)(Sc) and OH(Sc) in place of the named form's NH(Sc)(Sc) and OH₂(Sc), since none was found that is clearly lower by ωB97M-V. The form of [NH2][Sc]([OH])([OH])<-[OH2] that is used has NH₃(Sc) and OH(Sc) in place of the named form's NH₂(Sc) and OH₂(Sc), since none was found that is clearly lower by ωB97M-V.", "ωB97M-V": -113.5, "PBE0-D3(BJ)": -105.8, "r²SCAN-D4": -113.3, "LC-ωPBE-D3(BJ)": -114.2, "CCSD(T)": -110.4, "ωB97M-V in C-PCM": -104.9}, {"member": "H₃PO₄", "note": "The form of [OH][Sc]([OH])(<-[OH2])[NH][Sc](<-[OH2])([F])[F] that is used has NH₂(Sc)(Sc) and OH(Sc) in place of the named form's NH(Sc)(Sc) and OH₂(Sc), since none was found that is clearly lower by ωB97M-V. The form of [NH2][Sc]([OH])([OH])<-[OH2] that is used has NH₃(Sc) and OH(Sc) in place of the named form's NH₂(Sc) and OH₂(Sc), since none was found that is clearly lower by ωB97M-V.", "ωB97M-V": -94.7, "PBE0-D3(BJ)": -90.4, "r²SCAN-D4": -93.0, "LC-ωPBE-D3(BJ)": -95.5, "CCSD(T)": -96.4, "ωB97M-V in C-PCM": -89.8}, {"member": "HCl", "note": "The form of [OH][Sc]([OH])(<-[OH2])[NH][Sc](<-[OH2])([F])[F] that is used has NH₂(Sc)(Sc) and OH(Sc) in place of the named form's NH(Sc)(Sc) and OH₂(Sc), since none was found that is clearly lower by ωB97M-V. The form of [NH2][Sc]([OH])([OH])<-[OH2] that is used has NH₃(Sc) and OH(Sc) in place of the named form's NH₂(Sc) and OH₂(Sc), since none was found that is clearly lower by ωB97M-V.", "ωB97M-V": -107.9, "PBE0-D3(BJ)": -103.9, "r²SCAN-D4": -107.5, "LC-ωPBE-D3(BJ)": -103.9, "CCSD(T)": -109.0, "ωB97M-V in C-PCM": -99.5}, {"member": "H₂O₂, keeping its O–O bond", "note": "The form of [OH][Sc]([OH])(<-[OH2])[NH][Sc](<-[OH2])([F])[F] that is used has NH₂(Sc)(Sc) and OH(Sc) in place of the named form's NH(Sc)(Sc) and OH₂(Sc), since none was found that is clearly lower by ωB97M-V. The form of [NH2][Sc]([OH])([OH])<-[OH2] that is used has NH₃(Sc) and OH(Sc) in place of the named form's NH₂(Sc) and OH₂(Sc), since none was found that is clearly lower by ωB97M-V.", "ωB97M-V": -63.2, "PBE0-D3(BJ)": -55.2, "r²SCAN-D4": -68.9, "LC-ωPBE-D3(BJ)": -57.2, "CCSD(T)": -64.5, "ωB97M-V in C-PCM": -62.2}], "agreement": {"margin": 4.0, "all methods": {"on_each_member's_sign": {"agree": 5, "disagree": 0}, "on_each_pair's_order": {"agree": 9, "disagree": 0, "too_close_to_tell": 1}}, "PBE0-D3(BJ) against ωB97M-V": {"on_each_member's_sign": {"agree": 5, "disagree": 0}, "on_each_pair's_order": {"agree": 9, "disagree": 0, "too_close_to_tell": 1}, "mean_difference": 6.26, "mean_absolute_difference_as_percent_of_the_mean_size": 7.3, "mean_absolute_difference_in_changes_between_members_as_percent_of_their_mean_size": 6.7}, "r²SCAN-D4 against ωB97M-V": {"on_each_member's_sign": {"agree": 5, "disagree": 0}, "on_each_pair's_order": {"agree": 10, "disagree": 0}, "mean_difference": -0.32, "mean_absolute_difference_as_percent_of_the_mean_size": 2.3, "mean_absolute_difference_in_changes_between_members_as_percent_of_their_mean_size": 9.7}, "LC-ωPBE-D3(BJ) against ωB97M-V": {"on_each_member's_sign": {"agree": 5, "disagree": 0}, "on_each_pair's_order": {"agree": 10, "disagree": 0}, "mean_difference": 2.28, "mean_absolute_difference_as_percent_of_the_mean_size": 3.3, "mean_absolute_difference_in_changes_between_members_as_percent_of_their_mean_size": 10.8}, "CCSD(T) against ωB97M-V": {"on_each_member's_sign": {"agree": 5, "disagree": 0}, "on_each_pair's_order": {"agree": 9, "disagree": 0, "too_close_to_tell": 1}, "mean_difference": 0.24, "mean_absolute_difference_as_percent_of_the_mean_size": 2.2, "mean_absolute_difference_in_changes_between_members_as_percent_of_their_mean_size": 7.7}, "ωB97M-V in C-PCM against ωB97M-V": {"on_each_member's_sign": {"agree": 5, "disagree": 0}, "on_each_pair's_order": {"agree": 10, "disagree": 0}, "mean_difference": 5.0, "mean_absolute_difference_as_percent_of_the_mean_size": 5.8, "mean_absolute_difference_in_changes_between_members_as_percent_of_their_mean_size": 12.7}}}]}